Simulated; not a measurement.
{"formula": "GdYAl6", "space_group": "P-6m2", "property": "electric field gradients and quadrupole couplings", "method": {"name": "r²SCAN", "program": "dft", "known_error": "In our tests on 74 crystals, none a known magnet or with a U, 83 quadrupole couplings lay typically 10% from the measured ones, but small ones can be far off, and in four salts with nearly degenerate d orbitals Fe's Mössbauer splittings were mostly 1.6 to 3 times too large."}, "notes": ["The gradients are for atoms at rest. Vzz is the tensor's principal value of largest size. A coupling is the size of eQVzz/h, for the isotope's tabulated quadrupole moment Q (Stone, IAEA, INDC(NDS)-0833, 2021). A site's number counts its element's sites in the structure's order.", "Spin–orbit coupling is left out, which can move the gradients at and beside Gd. In our tests it moved some heavy elements' by next to nothing, and Bi's in Bi₂Se₃ by over half.", "The gradient at Gd is less sure than the known error says: in our tests on three metals, Gd's was 0.4 to 1.6 times the measured one.", "The remaining notes are on the crystal's structure and ground state.", "r²SCAN can choose the wrong magnetic order in a metal."], "caution": "Some of these results are doubtful; see the notes after them.", "values": {"sites": {"Gd": {"Vzz_1e21_V_per_m2": 3.63, "asymmetry": 0.03, "isotope": "155Gd", "quadrupole_coupling_size_MHz": 111, "highest_NQR_line_MHz": 55.7}, "Y": {"Vzz_1e21_V_per_m2": 1.74, "asymmetry": 0.04}, "Al1": {"Vzz_1e21_V_per_m2": -0.21, "asymmetry": 0.63, "Vzz_axis": "at right angles to c", "isotope": "27Al", "quadrupole_coupling_size_MHz": 0.737, "highest_NQR_line_MHz": 0.207}, "Al2": {"Vzz_1e21_V_per_m2": 0.17, "asymmetry": 0.26, "Vzz_axis": "along c", "isotope": "27Al", "quadrupole_coupling_size_MHz": 0.589, "highest_NQR_line_MHz": 0.174}}}, "structure": {"cell": {"a": 6.317, "c": 4.576}, "sites": [["Gd", "1a", 0, 0, 0], ["Y", "1d", "1/3", "2/3", 0.5], ["Al", "3j", 0.5222, 0.4778, 0], ["Al", "3k", 0.8109, 0.1891, 0.5]], "relaxed_in": "r²SCAN", "starting_structure": "a calculated one from the Open Quantum Materials Database"}, "ground_state": {"method": "r²SCAN", "program": "dft", "energy_above_hull_meV_per_atom": 0, "magnetic_order": "antiferromagnetic"}, "notes_on_the_results": {"notes": ["At Al1, a coarser mesh of k-points changes the gradient by 14%.", "At Al2, a coarser mesh of k-points changes the gradient by 19%.", "By Löwdin's projections, Al1's p orbital along the axis of Vzz holds 0.72 electrons, and the two across it 0.72 each on average; Al2's p orbital along the axis of Vzz holds 0.69 electrons, and the two across it 0.73 each on average. These counts move charge from anions to cations, so they compare only between sites with like neighbours, and to about 0.03 electron. In our tests an imbalance of under 0.2 electron followed the gradient poorly.", "At Gd and Y, a coarser mesh of k-points may change the gradient by up to a quarter, or by 0.04 × 10²¹ V/m² where it is small.", "The gradients are those of the magnetic state, whose order, uneven filling of the orbitals or slight distortion can give a site a gradient or an asymmetry that the structure's symmetry forbids. Where it makes a site's atoms differ, the largest is given. Vzz runs from +0.152 to +0.166 at Al2. An NQR line leaves out the hyperfine field of that order, which would split it."]}, "run_times": {"this_property": ["r²SCAN single point with electric field gradients, 2 runs (16 atoms, spin-polarised): 28 s (288 k-points) and 61 s (600 k-points) on 16 vCPUs (Intel Xeon).", "r²SCAN single point (16 atoms, 384 k-points, spin-polarised): 46 s on 16 vCPUs (Intel Xeon).", "Together these used 36 vCPU-minutes."]}}